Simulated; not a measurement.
{"material": "amorphous La₀.₈Be₀.₂O₁.₄ on 4H-SiC", "family": "amorphous insulators on GaN and silicon carbide", "design": {"channel": "4H-SiC", "host": "La", "guest": "Be", "share": 0.2, "nitrogen": 0}, "what": "one periodic stack of amorphous La₀.₈Be₀.₂O₁.₄ and 4H-SiC(0001), with two interfaces", "formula": "Be8La32C120H24O68Si120", "method": "Quenched from the melt with the learned potential PET-MAD, and partly relaxed in r²SCAN with the channel's inner planes held. The barriers use this stack's line-up, HSE06 edges for the channel, and dielectric-dependent PBE0 edges for the vibrating glass. The channel is two mirrored halves, whose backs are capped with hydrogen and face each other across a gap.", "check_against_measurements": {"summary": "Barriers for holes were compared with 18 photoemission values from three groups, mostly of simple oxides on GaN. A change of insulator within one group's values was 0.63 eV off, against 1.03 eV for predicting no change, but among the metal oxides alone it was hardly better than predicting no change. Barriers for electrons failed the same check (1.6 eV off, no better than no change), and oxynitrides, the interface's own dipole and the other properties are unchecked.", "properties": {"barrier for holes": {"bar": "missed, with an error in a change of 0.63 eV, where 0.5 was allowed and predicting no change gives 1.03", "least_change_taken_as_resolved": "0.65 eV"}}, "failed": {"barrier for electrons": "an error in a change of 1.63 eV, against a bar of 0.50 and 1.60 for predicting no change"}}, "known_limit": "Against 12 measured cases on GaN and SiC, ten of this method's conduction edges were within about 0.8 eV, as often high as low. MgO's was about 3 eV too low, and that of an oxide of Al and Ti 1.5 eV too high. So a change in the barrier for electrons between insulators was no better than predicting none.", "caveats": ["By our own rule, a cell is partly crystallised if its cations' strongest Bragg peak is over half a perfect crystal's. Glassy ones have 0.15 to 0.4 of it, and some lie between.", "The hybrid's gaps of these glasses can miss those of real films by about 2 eV either way. Silica's is 9.9 eV against a measured 8.9 (Afanas'ev and Stesmans, 2000), and MgO's barriers on GaN are 2.3 eV for holes and 0.1 for electrons, against a measured 1.2 and 2.8 (Supardan and colleagues, 2019)."], "quench_ps": 13.8, "partly_crystallised": false, "strongest_bragg_peak_of_the_cations": 0.244, "barriers_ev": {"electrons": 0.135, "holes": 1.965}, "r2scan_gap_at_one_k_point_ev": 0.954, "largest_force_left_ev_angstrom": 0.074, "structure_from_learned_potential": {"lattice_angstrom": [[9.228, 5.328, 0.0], [-9.228, 5.328, 0.0], [0.0, 0.0, 46.192]], "sites_fractional": [["Si", 0.0013, 0.5022, 0.5893], ["Si", 0.1636, 0.8317, 0.5945], ["Si", 0.0002, 0.0002, 0.5948], ["Si", 0.169, 0.3321, 0.5931], ["Si", 0.3329, 0.6663, 0.5959], ["Si", 0.333, 0.1647, 0.5942], ["Si", 0.5009, 0.5007, 0.5939], ["Si", 0.6701, 0.8342, 0.5959], ["Si", 0.5061, 0.0037, 0.5955], ["Si", 0.6742, 0.335, 0.5921], ["Si", 0.8313, 0.6609, 0.5914], ["Si", 0.8395, 0.1724, 0.5944], ["C", 0.1708, 0.67, 0.5797], ["C", 0.3349, 0.9986, 0.5812], ["C", 0.1672, 0.1646, 0.5801], ["C", 0.3346, 0.5013, 0.5805], ["C", 0.5019, 0.8333, 0.5821], ["C", 0.5021, 0.3327, 0.5808], ["C", 0.6669, 0.6677, 0.5802], ["C", 0.8346, 0.0013, 0.5812], ["C", 0.6702, 0.167, 0.58], ["C", 0.8338, 0.4993, 0.5769], ["C", 0.9985, 0.8329, 0.5803], ["C", 0.0041, 0.3347, 0.579], ["Si", 0.1684, 0.6681, 0.5388], ["Si", 0.3337, 0.9996, 0.5396], ["Si", 0.1665, 0.1659, 0.539], ["Si", 0.3335, 0.5006, 0.5392], ["Si", 0.5003, 0.8332, 0.54], ["Si", 0.5001, 0.3331, 0.5392], ["Si", 0.6663, 0.6673, 0.539], ["Si", 0.8332, 0.9999, 0.5396], ["Si", 0.6671, 0.1662, 0.539], ["Si", 0.8329, 0.4997, 0.5373], ["Si", 0.9999, 0.8337, 0.539], ["Si", 0.0005, 0.3328, 0.5384], ["C", 0.1667, 0.5, 0.5252], ["C", 0.3333, 0.8333, 0.5252], ["C", 0.1667, 1.0, 0.5252], ["C", 0.3333, 0.3333, 0.5252], ["C", 0.5, 0.6667, 0.5252], ["C", 0.5, 0.1667, 0.5252], ["C", 0.6667, 0.5, 0.5252], ["C", 0.8333, 0.8333, 0.5252], ["C", 0.6667, 1.0, 0.5252], ["C", 0.8333, 0.3333, 0.5252], ["C", 0.0, 0.6667, 0.5252], ["C", 0.0, 0.1667, 0.5252], ["Si", 0.1667, 0.5, 0.4842], ["Si", 0.3333, 0.8333, 0.4842], ["Si", 0.1667, 1.0, 0.4842], ["Si", 0.3333, 0.3333, 0.4842], ["Si", 0.5, 0.6667, 0.4842], ["Si", 0.5, 0.1667, 0.4842], ["Si", 0.6667, 0.5, 0.4842], ["Si", 0.8333, 0.8333, 0.4842], ["Si", 0.6667, 1.0, 0.4842], ["Si", 0.8333, 0.3333, 0.4842], ["Si", 0.0, 0.6667, 0.4842], ["Si", 0.0, 0.1667, 0.4842], ["C", 0.1667, 0.6667, 0.4706], ["C", 0.3333, 0.0, 0.4706], ["C", 0.1667, 0.1667, 0.4706], ["C", 0.3333, 0.5, 0.4706], ["C", 0.5, 0.8333, 0.4706], ["C", 0.5, 0.3333, 0.4706], ["C", 0.6667, 0.6667, 0.4706], ["C", 0.8333, 0.0, 0.4706], ["C", 0.6667, 0.1667, 0.4706], ["C", 0.8333, 0.5, 0.4706], ["C", 0.0, 0.8333, 0.4706], ["C", 0.0, 0.3333, 0.4706], ["Si", 0.1667, 0.6667, 0.4297], ["Si", 0.3333, 0.0, 0.4297], ["Si", 0.1667, 0.1667, 0.4297], ["Si", 0.3333, 0.5, 0.4297], ["Si", 0.5, 0.8333, 0.4297], ["Si", 0.5, 0.3333, 0.4297], ["Si", 0.6667, 0.6667, 0.4297], ["Si", 0.8333, 0.0, 0.4297], ["Si", 0.6667, 0.1667, 0.4297], ["Si", 0.8333, 0.5, 0.4297], ["Si", 0.0, 0.8333, 0.4297], ["Si", 0.0, 0.3333, 0.4297], ["C", 1.0, 0.5, 0.4162], ["C", 0.1667, 0.8333, 0.4162], ["C", 0.0, 0.0, 0.4162], ["C", 0.1667, 0.3333, 0.4162], ["C", 0.3333, 0.6667, 0.4162], ["C", 0.3333, 0.1667, 0.4162], ["C", 0.5, 0.5, 0.4162], ["C", 0.6667, 0.8333, 0.4162], ["C", 0.5, 1.0, 0.4162], ["C", 0.6667, 0.3333, 0.4162], ["C", 0.8333, 0.6667, 0.4162], ["C", 0.8333, 0.1667, 0.4162], ["Si", 1.0, 0.5, 0.3752], ["Si", 0.1667, 0.8333, 0.3752], ["Si", 0.0, 0.0, 0.3752], ["Si", 0.1667, 0.3333, 0.3752], ["Si", 0.3333, 0.6667, 0.3752], ["Si", 0.3333, 0.1667, 0.3752], ["Si", 0.5, 0.5, 0.3752], ["Si", 0.6667, 0.8333, 0.3752], ["Si", 0.5, 1.0, 0.3752], ["Si", 0.6667, 0.3333, 0.3752], ["Si", 0.8333, 0.6667, 0.3752], ["Si", 0.8333, 0.1667, 0.3752], ["C", 0.1667, 0.6667, 0.3616], ["C", 0.3333, 0.0, 0.3616], ["C", 0.1667, 0.1667, 0.3616], ["C", 0.3333, 0.5, 0.3616], ["C", 0.5, 0.8333, 0.3616], ["C", 0.5, 0.3333, 0.3616], ["C", 0.6667, 0.6667, 0.3616], ["C", 0.8333, 0.0, 0.3616], ["C", 0.6667, 0.1667, 0.3616], ["C", 0.8333, 0.5, 0.3616], ["C", 0.0, 0.8333, 0.3616], ["C", 0.0, 0.3333, 0.3616], ["H", 0.1667, 0.6667, 0.3384], ["H", 0.3333, 0.0, 0.3384], ["H", 0.1667, 0.1667, 0.3384], ["H", 0.3333, 0.5, 0.3384], ["H", 0.5, 0.8333, 0.3384], ["H", 0.5, 0.3333, 0.3384], ["H", 0.6667, 0.6667, 0.3384], ["H", 0.8333, 0.0, 0.3384], ["H", 0.6667, 0.1667, 0.3384], ["H", 0.8333, 0.5, 0.3384], ["H", 0.0, 0.8333, 0.3384], ["H", 0.0, 0.3333, 0.3384], ["Si", 0.9978, 0.5018, 0.9995], ["Si", 0.1622, 0.8332, 0.0003], ["Si", 0.0016, 0.0015, 0.0056], ["Si", 0.1698, 0.334, 0.0], ["Si", 0.3312, 0.6663, 0.9975], ["Si", 0.3313, 0.1618, 0.0003], ["Si", 0.4976, 0.4984, 0.9993], ["Si", 0.6676, 0.8358, 0.9998], ["Si", 0.4973, 0.9978, 0.9997], ["Si", 0.6657, 0.3342, 0.9979], ["Si", 0.8315, 0.6732, 0.0003], ["Si", 0.8378, 0.168, 0.9982], ["C", 0.1661, 0.6672, 0.013], ["C", 0.3317, 0.9974, 0.0142], ["C", 0.1693, 0.1688, 0.0149], ["C", 0.3334, 0.5019, 0.0133], ["C", 0.4987, 0.8321, 0.0129], ["C", 0.499, 0.3317, 0.0129], ["C", 0.6634, 0.6672, 0.0136], ["C", 0.8326, 0.0018, 0.0143], ["C", 0.6683, 0.1673, 0.012], ["C", 0.8307, 0.5024, 0.0127], ["C", 0.9986, 0.8329, 0.0155], ["C", 0.001, 0.3345, 0.0129], ["Si", 0.167, 0.6666, 0.054], ["Si", 0.3333, 0.9995, 0.0546], ["Si", 0.1673, 0.1672, 0.0553], ["Si", 0.3334, 0.5009, 0.0541], ["Si", 0.4993, 0.8326, 0.054], ["Si", 0.5002, 0.3331, 0.054], ["Si", 0.6656, 0.6664, 0.0543], ["Si", 0.8331, 0.0005, 0.055], ["Si", 0.6672, 0.1671, 0.0536], ["Si", 0.8325, 0.5002, 0.0539], ["Si", 0.9998, 0.833, 0.0556], ["Si", 0.0, 0.3336, 0.054], ["C", 0.1667, 0.5, 0.068], ["C", 0.3333, 0.8333, 0.068], ["C", 0.1667, 1.0, 0.068], ["C", 0.3333, 0.3333, 0.068], ["C", 0.5, 0.6667, 0.068], ["C", 0.5, 0.1667, 0.068], ["C", 0.6667, 0.5, 0.068], ["C", 0.8333, 0.8333, 0.068], ["C", 0.6667, 1.0, 0.068], ["C", 0.8333, 0.3333, 0.068], ["C", 0.0, 0.6667, 0.068], ["C", 0.0, 0.1667, 0.068], ["Si", 0.1667, 0.5, 0.109], ["Si", 0.3333, 0.8333, 0.109], ["Si", 0.1667, 1.0, 0.109], ["Si", 0.3333, 0.3333, 0.109], ["Si", 0.5, 0.6667, 0.109], ["Si", 0.5, 0.1667, 0.109], ["Si", 0.6667, 0.5, 0.109], ["Si", 0.8333, 0.8333, 0.109], ["Si", 0.6667, 1.0, 0.109], ["Si", 0.8333, 0.3333, 0.109], ["Si", 0.0, 0.6667, 0.109], ["Si", 0.0, 0.1667, 0.109], ["C", 0.1667, 0.6667, 0.1227], ["C", 0.3333, 0.0, 0.1227], ["C", 0.1667, 0.1667, 0.1227], ["C", 0.3333, 0.5, 0.1227], ["C", 0.5, 0.8333, 0.1227], ["C", 0.5, 0.3333, 0.1227], ["C", 0.6667, 0.6667, 0.1227], ["C", 0.8333, 0.0, 0.1227], ["C", 0.6667, 0.1667, 0.1227], ["C", 0.8333, 0.5, 0.1227], ["C", 0.0, 0.8333, 0.1227], ["C", 0.0, 0.3333, 0.1227], ["Si", 0.1667, 0.6667, 0.1635], ["Si", 0.3333, 0.0, 0.1635], ["Si", 0.1667, 0.1667, 0.1635], ["Si", 0.3333, 0.5, 0.1635], ["Si", 0.5, 0.8333, 0.1635], ["Si", 0.5, 0.3333, 0.1635], ["Si", 0.6667, 0.6667, 0.1635], ["Si", 0.8333, 0.0, 0.1635], ["Si", 0.6667, 0.1667, 0.1635], ["Si", 0.8333, 0.5, 0.1635], ["Si", 0.0, 0.8333, 0.1635], ["Si", 0.0, 0.3333, 0.1635], ["C", 1.0, 0.5, 0.177], ["C", 0.1667, 0.8333, 0.177], ["C", 0.0, 0.0, 0.177], ["C", 0.1667, 0.3333, 0.177], ["C", 0.3333, 0.6667, 0.177], ["C", 0.3333, 0.1667, 0.177], ["C", 0.5, 0.5, 0.177], ["C", 0.6667, 0.8333, 0.177], ["C", 0.5, 1.0, 0.177], ["C", 0.6667, 0.3333, 0.177], ["C", 0.8333, 0.6667, 0.177], ["C", 0.8333, 0.1667, 0.177], ["Si", 1.0, 0.5, 0.218], ["Si", 0.1667, 0.8333, 0.218], ["Si", 0.0, 0.0, 0.218], ["Si", 0.1667, 0.3333, 0.218], ["Si", 0.3333, 0.6667, 0.218], ["Si", 0.3333, 0.1667, 0.218], ["Si", 0.5, 0.5, 0.218], ["Si", 0.6667, 0.8333, 0.218], ["Si", 0.5, 1.0, 0.218], ["Si", 0.6667, 0.3333, 0.218], ["Si", 0.8333, 0.6667, 0.218], ["Si", 0.8333, 0.1667, 0.218], ["C", 0.1667, 0.6667, 0.2317], ["C", 0.3333, 0.0, 0.2317], ["C", 0.1667, 0.1667, 0.2317], ["C", 0.3333, 0.5, 0.2317], ["C", 0.5, 0.8333, 0.2317], ["C", 0.5, 0.3333, 0.2317], ["C", 0.6667, 0.6667, 0.2317], ["C", 0.8333, 0.0, 0.2317], ["C", 0.6667, 0.1667, 0.2317], ["C", 0.8333, 0.5, 0.2317], ["C", 0.0, 0.8333, 0.2317], ["C", 0.0, 0.3333, 0.2317], ["H", 0.1667, 0.6667, 0.2548], ["H", 0.3333, 0.0, 0.2548], ["H", 0.1667, 0.1667, 0.2548], ["H", 0.3333, 0.5, 0.2548], ["H", 0.5, 0.8333, 0.2548], ["H", 0.5, 0.3333, 0.2548], ["H", 0.6667, 0.6667, 0.2548], ["H", 0.8333, 0.0, 0.2548], ["H", 0.6667, 0.1667, 0.2548], ["H", 0.8333, 0.5, 0.2548], ["H", 0.0, 0.8333, 0.2548], ["H", 0.0, 0.3333, 0.2548], ["O", 0.9906, 0.5013, 0.9645], ["La", 0.5042, 0.6548, 0.6669], ["O", 0.494, 0.4943, 0.9641], ["O", 0.0046, 0.3081, 0.7548], ["O", 0.6657, 0.5919, 0.8202], ["O", 0.9952, 0.1534, 0.8124], ["O", 0.3296, 0.6658, 0.962], ["La", 0.0626, 0.1738, 0.8635], ["Be", 0.6462, 0.931, 0.8863], ["O", 0.703, 0.3526, 0.6277], ["La", 0.4003, 0.0741, 0.8538], ["La", 0.9278, 0.0554, 0.7392], ["La", 0.677, 0.3935, 0.7973], ["O", 0.4886, 0.8521, 0.8997], ["O", 0.425, 0.7144, 0.8292], ["O", 0.1004, 0.6459, 0.9086], ["O", 0.4658, 0.9648, 0.808], ["O", 0.8452, 0.9094, 0.6971], ["O", 0.1103, 0.5505, 0.7091], ["O", 0.8916, 0.5206, 0.6729], ["O", 0.9541, 0.8054, 0.9034], ["La", 0.5113, 0.8828, 0.7383], ["O", 0.2781, 0.4134, 0.7884], ["La", 0.7324, 0.687, 0.7347], ["O", 0.3163, 0.1457, 0.9655], ["O", 0.6033, 0.5066, 0.905], ["O", 0.4837, 0.6485, 0.7327], ["La", 0.9501, 0.7656, 0.8211], ["La", 0.528, 0.3346, 0.6587], ["O", 0.0876, 0.169, 0.9133], ["La", 0.74, 0.0366, 0.6663], ["O", 0.7273, 0.0869, 0.7238], ["La", 0.327, 0.9167, 0.6644], ["O", 0.8498, 0.1601, 0.9627], ["O", 0.9527, 0.5797, 0.7919], ["O", 0.1067, 0.7947, 0.6948], ["O", 0.5856, 0.4699, 0.7597], ["La", 0.5291, 0.6812, 0.9299], ["La", 0.8456, 0.562, 0.9299], ["Be", 0.3741, 0.0164, 0.7875], ["La", 0.2052, 0.1655, 0.7932], ["O", 0.3297, 0.1638, 0.6299], ["O", 0.6768, 0.8326, 0.6321], ["O", 0.9057, 0.9143, 0.8533], ["O", 0.3172, 0.4181, 0.684], ["O", 0.4389, 0.1279, 0.9066], ["O", 0.6012, 0.3232, 0.8483], ["La", 0.7315, 0.0246, 0.8166], ["La", 0.1152, 0.772, 0.7549], ["O", 0.824, 0.6304, 0.6266], ["O", 0.8021, 0.2671, 0.8126], ["La", 0.3667, 0.2943, 0.9289], ["O", 0.6667, 0.3346, 0.9623], ["O", 0.4985, 0.8628, 0.6865], ["O", 0.2932, 0.2261, 0.8501], ["La", 0.2444, 0.4415, 0.7311], ["La", 0.9327, 0.9685, 0.9411], ["Be", 0.8616, 0.8494, 0.8835], ["La", 0.0906, 0.4158, 0.9306], ["O", 0.2129, 0.8597, 0.873], ["O", 0.5014, 0.502, 0.6293], ["O", 0.6503, 0.3377, 0.7036], ["O", 0.709, 0.0709, 0.8679], ["La", 0.5099, 0.4692, 0.8603], ["O", 0.8507, 0.348, 0.9108], ["O", 0.9874, 0.5082, 0.6242], ["La", 0.1021, 0.4585, 0.6588], ["O", 0.0755, 0.4088, 0.8537], ["O", 0.1424, 0.8359, 0.9657], ["O", 0.1997, 0.9342, 0.8016], ["O", 0.7472, 0.875, 0.9009], ["O", 0.2029, 0.1977, 0.7408], ["La", 0.8644, 0.3351, 0.7205], ["O", 0.1482, 0.8267, 0.6299], ["O", 0.0005, 0.9998, 0.6308], ["O", 0.8372, 0.703, 0.9656], ["Be", 0.7667, 0.5052, 0.6959], ["O", 0.5203, 0.0161, 0.6311], ["La", 0.2618, 0.6508, 0.8687], ["O", 0.3073, 0.7083, 0.7779], ["Be", 0.0515, 0.742, 0.8845], ["O", 0.1685, 0.3265, 0.6286], ["O", 0.3246, 0.5082, 0.8993], ["Be", 0.8497, 0.4999, 0.6381], ["O", 0.854, 0.1884, 0.6295], ["La", 0.4348, 0.2188, 0.7335], ["La", 0.2918, 0.8781, 0.9286], ["O", 0.3456, 0.1314, 0.6872], ["O", 0.9467, 0.6261, 0.8605], ["La", 0.6559, 0.1483, 0.9308], ["O", 0.8835, 0.5846, 0.7236], ["O", 0.6855, 0.8787, 0.7727], ["O", 0.3234, 0.6586, 0.632], ["O", 0.4409, 0.1915, 0.7892], ["Be", 0.0171, 0.6272, 0.6994], ["La", 0.9271, 0.7953, 0.6624], ["La", 0.835, 0.3682, 0.8618], ["O", 0.9537, 0.8579, 0.7613], ["Be", 0.3852, 0.7969, 0.8053], ["O", 0.6865, 0.5911, 0.6858], ["La", 0.0587, 0.4185, 0.7998], ["La", 0.4977, 0.6186, 0.7881], ["O", 0.4883, 0.9921, 0.9645], ["La", 0.1615, 0.1745, 0.6661], ["O", 0.1787, 0.3255, 0.9652], ["O", 0.6856, 0.8512, 0.9647], ["O", 0.3603, 0.9817, 0.7518], ["O", 0.9901, 0.2406, 0.69]]}, "structure_after_r2scan": {"lattice_angstrom": [[9.228, 5.328, 0.0], [-9.228, 5.328, 0.0], [0.0, 0.0, 46.192]], "sites_fractional": [["Si", 0.0003, 0.501, 0.5891], ["Si", 0.1632, 0.8313, 0.594], ["Si", 0.9994, 0.9998, 0.5944], ["Si", 0.1676, 0.3318, 0.5928], ["Si", 0.3323, 0.666, 0.5952], ["Si", 0.3322, 0.1645, 0.5939], ["Si", 0.5004, 0.5009, 0.5934], ["Si", 0.6695, 0.8339, 0.5953], ["Si", 0.5052, 0.0032, 0.595], ["Si", 0.6734, 0.3343, 0.5918], ["Si", 0.8311, 0.6606, 0.5911], ["Si", 0.8378, 0.1708, 0.5937], ["C", 0.1696, 0.669, 0.5795], ["C", 0.3343, 0.9986, 0.581], ["C", 0.1666, 0.1647, 0.5799], ["C", 0.3338, 0.5006, 0.5802], ["C", 0.5013, 0.8331, 0.5817], ["C", 0.5017, 0.3328, 0.5806], ["C", 0.6668, 0.6675, 0.5799], ["C", 0.834, 0.0006, 0.5807], ["C", 0.6692, 0.1666, 0.5797], ["C", 0.8334, 0.4988, 0.5767], ["C", 0.9981, 0.8326, 0.58], ["C", 0.0029, 0.334, 0.5788], ["Si", 0.1682, 0.6678, 0.5387], ["Si", 0.3336, 0.9995, 0.5395], ["Si", 0.1663, 0.1659, 0.539], ["Si", 0.3333, 0.5005, 0.5392], ["Si", 0.5001, 0.8331, 0.5398], ["Si", 0.5001, 0.333, 0.5392], ["Si", 0.6664, 0.6673, 0.539], ["Si", 0.8332, 0.9998, 0.5394], ["Si", 0.6669, 0.1662, 0.5389], ["Si", 0.8328, 0.4995, 0.5373], ["Si", 0.9997, 0.8336, 0.539], ["Si", 0.0004, 0.3328, 0.5384], ["C", 0.1667, 0.5, 0.5252], ["C", 0.3333, 0.8333, 0.5252], ["C", 0.1667, 1.0, 0.5252], ["C", 0.3333, 0.3333, 0.5252], ["C", 0.5, 0.6667, 0.5252], ["C", 0.5, 0.1667, 0.5252], ["C", 0.6667, 0.5, 0.5252], ["C", 0.8333, 0.8333, 0.5252], ["C", 0.6667, 1.0, 0.5252], ["C", 0.8333, 0.3333, 0.5252], ["C", 0.0, 0.6667, 0.5252], ["C", 0.0, 0.1667, 0.5252], ["Si", 0.1667, 0.5, 0.4842], ["Si", 0.3333, 0.8333, 0.4842], ["Si", 0.1667, 1.0, 0.4842], ["Si", 0.3333, 0.3333, 0.4842], ["Si", 0.5, 0.6667, 0.4842], ["Si", 0.5, 0.1667, 0.4842], ["Si", 0.6667, 0.5, 0.4842], ["Si", 0.8333, 0.8333, 0.4842], ["Si", 0.6667, 1.0, 0.4842], ["Si", 0.8333, 0.3333, 0.4842], ["Si", 0.0, 0.6667, 0.4842], ["Si", 0.0, 0.1667, 0.4842], ["C", 0.1667, 0.6667, 0.4706], ["C", 0.3333, 0.0, 0.4706], ["C", 0.1667, 0.1667, 0.4706], ["C", 0.3333, 0.5, 0.4706], ["C", 0.5, 0.8333, 0.4706], ["C", 0.5, 0.3333, 0.4706], ["C", 0.6667, 0.6667, 0.4706], ["C", 0.8333, 0.0, 0.4706], ["C", 0.6667, 0.1667, 0.4706], ["C", 0.8333, 0.5, 0.4706], ["C", 0.0, 0.8333, 0.4706], ["C", 0.0, 0.3333, 0.4706], ["Si", 0.1667, 0.6667, 0.4297], ["Si", 0.3333, 0.0, 0.4297], ["Si", 0.1667, 0.1667, 0.4297], ["Si", 0.3333, 0.5, 0.4297], ["Si", 0.5, 0.8333, 0.4297], ["Si", 0.5, 0.3333, 0.4297], ["Si", 0.6667, 0.6667, 0.4297], ["Si", 0.8333, 0.0, 0.4297], ["Si", 0.6667, 0.1667, 0.4297], ["Si", 0.8333, 0.5, 0.4297], ["Si", 0.0, 0.8333, 0.4297], ["Si", 0.0, 0.3333, 0.4297], ["C", 1.0, 0.5, 0.4162], ["C", 0.1667, 0.8333, 0.4162], ["C", 0.0, 0.0, 0.4162], ["C", 0.1667, 0.3333, 0.4162], ["C", 0.3333, 0.6667, 0.4162], ["C", 0.3333, 0.1667, 0.4162], ["C", 0.5, 0.5, 0.4162], ["C", 0.6667, 0.8333, 0.4162], ["C", 0.5, 1.0, 0.4162], ["C", 0.6667, 0.3333, 0.4162], ["C", 0.8333, 0.6667, 0.4162], ["C", 0.8333, 0.1667, 0.4162], ["Si", 1.0, 0.5, 0.3752], ["Si", 0.1667, 0.8333, 0.3752], ["Si", 0.0, 0.0, 0.3752], ["Si", 0.1667, 0.3333, 0.3752], ["Si", 0.3333, 0.6667, 0.3752], ["Si", 0.3333, 0.1667, 0.3752], ["Si", 0.5, 0.5, 0.3752], ["Si", 0.6667, 0.8333, 0.3752], ["Si", 0.5, 1.0, 0.3752], ["Si", 0.6667, 0.3333, 0.3752], ["Si", 0.8333, 0.6667, 0.3752], ["Si", 0.8333, 0.1667, 0.3752], ["C", 0.1667, 0.6667, 0.3616], ["C", 0.3333, 0.0, 0.3616], ["C", 0.1667, 0.1667, 0.3616], ["C", 0.3333, 0.5, 0.3616], ["C", 0.5, 0.8333, 0.3616], ["C", 0.5, 0.3333, 0.3616], ["C", 0.6667, 0.6667, 0.3616], ["C", 0.8333, 0.0, 0.3616], ["C", 0.6667, 0.1667, 0.3616], ["C", 0.8333, 0.5, 0.3616], ["C", 0.0, 0.8333, 0.3616], ["C", 0.0, 0.3333, 0.3616], ["H", 0.1667, 0.6667, 0.3384], ["H", 0.3333, 0.0, 0.3384], ["H", 0.1667, 0.1667, 0.3384], ["H", 0.3333, 0.5, 0.3384], ["H", 0.5, 0.8333, 0.3384], ["H", 0.5, 0.3333, 0.3384], ["H", 0.6667, 0.6667, 0.3384], ["H", 0.8333, 0.0, 0.3384], ["H", 0.6667, 0.1667, 0.3384], ["H", 0.8333, 0.5, 0.3384], ["H", 0.0, 0.8333, 0.3384], ["H", 0.0, 0.3333, 0.3384], ["Si", 0.9971, 0.502, 0.9994], ["Si", 0.1628, 0.8334, 0.9999], ["Si", 0.001, 0.001, 0.0111], ["Si", 0.1684, 0.3345, 0.0], ["Si", 0.3306, 0.6656, 0.9974], ["Si", 0.3306, 0.1602, 0.0001], ["Si", 0.4961, 0.4972, 0.9992], ["Si", 0.6652, 0.8333, 0.9997], ["Si", 0.4963, 0.9968, 0.9994], ["Si", 0.6645, 0.3333, 0.9976], ["Si", 0.8285, 0.6706, 1.0], ["Si", 0.8376, 0.1692, 0.998], ["C", 0.1655, 0.6674, 0.0127], ["C", 0.3313, 0.997, 0.014], ["C", 0.1682, 0.1681, 0.0147], ["C", 0.3324, 0.5011, 0.0132], ["C", 0.4982, 0.8318, 0.0128], ["C", 0.4976, 0.3305, 0.0126], ["C", 0.6621, 0.6658, 0.0136], ["C", 0.8328, 0.0012, 0.0137], ["C", 0.6674, 0.1665, 0.0117], ["C", 0.8298, 0.5018, 0.0126], ["C", 0.9975, 0.8321, 0.0151], ["C", 0.0003, 0.3347, 0.0129], ["Si", 0.1674, 0.6668, 0.0538], ["Si", 0.3337, 0.9992, 0.0544], ["Si", 0.1681, 0.168, 0.0559], ["Si", 0.3332, 0.5011, 0.0539], ["Si", 0.4987, 0.8319, 0.0538], ["Si", 0.5002, 0.3327, 0.0538], ["Si", 0.6647, 0.6655, 0.0542], ["Si", 0.8321, 0.0002, 0.0556], ["Si", 0.6671, 0.1673, 0.0534], ["Si", 0.8318, 0.4997, 0.0537], ["Si", 0.9996, 0.8319, 0.056], ["Si", 0.9999, 0.3342, 0.0539], ["C", 0.1667, 0.5, 0.068], ["C", 0.3333, 0.8333, 0.068], ["C", 0.1667, 1.0, 0.068], ["C", 0.3333, 0.3333, 0.068], ["C", 0.5, 0.6667, 0.068], ["C", 0.5, 0.1667, 0.068], ["C", 0.6667, 0.5, 0.068], ["C", 0.8333, 0.8333, 0.068], ["C", 0.6667, 1.0, 0.068], ["C", 0.8333, 0.3333, 0.068], ["C", 0.0, 0.6667, 0.068], ["C", 0.0, 0.1667, 0.068], ["Si", 0.1667, 0.5, 0.109], ["Si", 0.3333, 0.8333, 0.109], ["Si", 0.1667, 1.0, 0.109], ["Si", 0.3333, 0.3333, 0.109], ["Si", 0.5, 0.6667, 0.109], ["Si", 0.5, 0.1667, 0.109], ["Si", 0.6667, 0.5, 0.109], ["Si", 0.8333, 0.8333, 0.109], ["Si", 0.6667, 1.0, 0.109], ["Si", 0.8333, 0.3333, 0.109], ["Si", 0.0, 0.6667, 0.109], ["Si", 0.0, 0.1667, 0.109], ["C", 0.1667, 0.6667, 0.1227], ["C", 0.3333, 0.0, 0.1227], ["C", 0.1667, 0.1667, 0.1227], ["C", 0.3333, 0.5, 0.1227], ["C", 0.5, 0.8333, 0.1227], ["C", 0.5, 0.3333, 0.1227], ["C", 0.6667, 0.6667, 0.1227], ["C", 0.8333, 0.0, 0.1227], ["C", 0.6667, 0.1667, 0.1227], ["C", 0.8333, 0.5, 0.1227], ["C", 0.0, 0.8333, 0.1227], ["C", 0.0, 0.3333, 0.1227], ["Si", 0.1667, 0.6667, 0.1635], ["Si", 0.3333, 0.0, 0.1635], ["Si", 0.1667, 0.1667, 0.1635], ["Si", 0.3333, 0.5, 0.1635], ["Si", 0.5, 0.8333, 0.1635], ["Si", 0.5, 0.3333, 0.1635], ["Si", 0.6667, 0.6667, 0.1635], ["Si", 0.8333, 0.0, 0.1635], ["Si", 0.6667, 0.1667, 0.1635], ["Si", 0.8333, 0.5, 0.1635], ["Si", 0.0, 0.8333, 0.1635], ["Si", 0.0, 0.3333, 0.1635], ["C", 1.0, 0.5, 0.177], ["C", 0.1667, 0.8333, 0.177], ["C", 0.0, 0.0, 0.177], ["C", 0.1667, 0.3333, 0.177], ["C", 0.3333, 0.6667, 0.177], ["C", 0.3333, 0.1667, 0.177], ["C", 0.5, 0.5, 0.177], ["C", 0.6667, 0.8333, 0.177], ["C", 0.5, 1.0, 0.177], ["C", 0.6667, 0.3333, 0.177], ["C", 0.8333, 0.6667, 0.177], ["C", 0.8333, 0.1667, 0.177], ["Si", 1.0, 0.5, 0.218], ["Si", 0.1667, 0.8333, 0.218], ["Si", 0.0, 0.0, 0.218], ["Si", 0.1667, 0.3333, 0.218], ["Si", 0.3333, 0.6667, 0.218], ["Si", 0.3333, 0.1667, 0.218], ["Si", 0.5, 0.5, 0.218], ["Si", 0.6667, 0.8333, 0.218], ["Si", 0.5, 1.0, 0.218], ["Si", 0.6667, 0.3333, 0.218], ["Si", 0.8333, 0.6667, 0.218], ["Si", 0.8333, 0.1667, 0.218], ["C", 0.1667, 0.6667, 0.2317], ["C", 0.3333, 0.0, 0.2317], ["C", 0.1667, 0.1667, 0.2317], ["C", 0.3333, 0.5, 0.2317], ["C", 0.5, 0.8333, 0.2317], ["C", 0.5, 0.3333, 0.2317], ["C", 0.6667, 0.6667, 0.2317], ["C", 0.8333, 0.0, 0.2317], ["C", 0.6667, 0.1667, 0.2317], ["C", 0.8333, 0.5, 0.2317], ["C", 0.0, 0.8333, 0.2317], ["C", 0.0, 0.3333, 0.2317], ["H", 0.1667, 0.6667, 0.2548], ["H", 0.3333, 0.0, 0.2548], ["H", 0.1667, 0.1667, 0.2548], ["H", 0.3333, 0.5, 0.2548], ["H", 0.5, 0.8333, 0.2548], ["H", 0.5, 0.3333, 0.2548], ["H", 0.6667, 0.6667, 0.2548], ["H", 0.8333, 0.0, 0.2548], ["H", 0.6667, 0.1667, 0.2548], ["H", 0.8333, 0.5, 0.2548], ["H", 0.0, 0.8333, 0.2548], ["H", 0.0, 0.3333, 0.2548], ["O", 0.9894, 0.5011, 0.9644], ["La", 0.5024, 0.6564, 0.6661], ["O", 0.4929, 0.4934, 0.964], ["O", 0.0021, 0.3107, 0.7547], ["O", 0.6589, 0.5877, 0.8202], ["O", 0.9945, 0.1517, 0.812], ["O", 0.3291, 0.6637, 0.9617], ["La", 0.0591, 0.1715, 0.8636], ["Be", 0.6582, 0.9348, 0.8869], ["O", 0.7015, 0.3522, 0.6275], ["La", 0.3908, 0.0678, 0.8517], ["La", 0.9282, 0.0588, 0.7382], ["La", 0.6769, 0.3949, 0.7972], ["O", 0.4982, 0.8545, 0.8993], ["O", 0.4104, 0.7088, 0.8279], ["O", 0.1046, 0.6464, 0.9083], ["O", 0.4681, 0.963, 0.8055], ["O", 0.8505, 0.9175, 0.6958], ["O", 0.1101, 0.5554, 0.709], ["O", 0.8909, 0.523, 0.6726], ["O", 0.9644, 0.8089, 0.9044], ["La", 0.5098, 0.8835, 0.7381], ["O", 0.2772, 0.4112, 0.7869], ["La", 0.7327, 0.6892, 0.7347], ["O", 0.3088, 0.1406, 0.9654], ["O", 0.6073, 0.5096, 0.9056], ["O", 0.4833, 0.6487, 0.7327], ["La", 0.9627, 0.7661, 0.8232], ["La", 0.5272, 0.3377, 0.6579], ["O", 0.0895, 0.162, 0.9137], ["La", 0.7389, 0.0371, 0.6654], ["O", 0.7235, 0.089, 0.7234], ["La", 0.3272, 0.9215, 0.6636], ["O", 0.85, 0.1598, 0.9626], ["O", 0.9536, 0.5826, 0.7921], ["O", 0.1055, 0.7961, 0.6937], ["O", 0.5874, 0.47, 0.7591], ["La", 0.5322, 0.6809, 0.9303], ["La", 0.844, 0.5588, 0.9296], ["Be", 0.3737, 0.017, 0.7866], ["La", 0.2009, 0.1622, 0.792], ["O", 0.3292, 0.1638, 0.6296], ["O", 0.6754, 0.8326, 0.6315], ["O", 0.9104, 0.9116, 0.8539], ["O", 0.313, 0.4223, 0.6829], ["O", 0.4336, 0.1232, 0.9062], ["O", 0.5985, 0.3149, 0.8481], ["La", 0.7323, 0.0244, 0.8153], ["La", 0.1131, 0.7707, 0.7539], ["O", 0.824, 0.6296, 0.6261], ["O", 0.8015, 0.2659, 0.8114], ["La", 0.3668, 0.2931, 0.9293], ["O", 0.6646, 0.333, 0.9619], ["O", 0.4944, 0.8626, 0.6863], ["O", 0.2886, 0.2214, 0.849], ["La", 0.2423, 0.4445, 0.7306], ["La", 0.9374, 0.9661, 0.942], ["Be", 0.8714, 0.8516, 0.8846], ["La", 0.0925, 0.4172, 0.9313], ["O", 0.2053, 0.8477, 0.8699], ["O", 0.5011, 0.504, 0.6288], ["O", 0.6496, 0.3399, 0.7027], ["O", 0.7229, 0.0731, 0.8679], ["La", 0.5141, 0.4638, 0.8607], ["O", 0.8524, 0.3464, 0.9111], ["O", 0.9853, 0.5048, 0.624], ["La", 0.1067, 0.4657, 0.6586], ["O", 0.0768, 0.4081, 0.8537], ["O", 0.1391, 0.8377, 0.9654], ["O", 0.2047, 0.9359, 0.8025], ["O", 0.7612, 0.8825, 0.9022], ["O", 0.2008, 0.2007, 0.7389], ["La", 0.8628, 0.3368, 0.7199], ["O", 0.1488, 0.8265, 0.6294], ["O", 0.9994, 0.9985, 0.6304], ["O", 0.8354, 0.7015, 0.9653], ["Be", 0.7656, 0.5076, 0.6956], ["O", 0.5188, 0.0151, 0.6305], ["La", 0.2676, 0.6476, 0.8692], ["O", 0.2988, 0.7048, 0.7764], ["Be", 0.0512, 0.734, 0.8849], ["O", 0.1643, 0.3265, 0.6283], ["O", 0.3255, 0.5043, 0.9005], ["Be", 0.849, 0.499, 0.6379], ["O", 0.85, 0.1836, 0.6288], ["La", 0.4334, 0.2206, 0.7328], ["La", 0.2901, 0.8803, 0.9285], ["O", 0.3463, 0.1365, 0.6866], ["O", 0.9325, 0.6159, 0.8628], ["La", 0.6571, 0.1468, 0.9312], ["O", 0.8825, 0.5874, 0.723], ["O", 0.6845, 0.8771, 0.772], ["O", 0.3223, 0.6587, 0.6314], ["O", 0.4398, 0.191, 0.7888], ["Be", 0.0156, 0.6288, 0.6988], ["La", 0.9258, 0.7941, 0.6619], ["La", 0.8323, 0.3586, 0.8618], ["O", 0.9603, 0.8663, 0.76], ["Be", 0.3772, 0.7943, 0.8039], ["O", 0.6866, 0.595, 0.6856], ["La", 0.0605, 0.4201, 0.7997], ["La", 0.4955, 0.6167, 0.7881], ["O", 0.4854, 0.9898, 0.9642], ["La", 0.1571, 0.1747, 0.6658], ["O", 0.1763, 0.3215, 0.9653], ["O", 0.6855, 0.8515, 0.9647], ["O", 0.3562, 0.9823, 0.7509], ["O", 0.9877, 0.2453, 0.6892]]}, "definitions": "The barrier for holes is the channel's valence edge less the insulator's, and that for electrons is the insulator's conduction edge less the channel's. By our own rule, the glass's valence edge passes over one filled level for every 20 anions, which in oxides usually puts it 0.2 to 0.7 eV under the highest, and with nitrogen can put it further. Its conduction edge passes over up to as many empty levels that are spread over fewer than ten atoms.", "run_times": ["r²SCAN and HSE06 on the channel's crystal (8 atoms): 8 s on 16 vCPUs (Intel Xeon).", "melt, quench and vibrations of the glass with PET-MAD, 6 runs (96 atoms): 1,559 to 2,398 s each on 4 vCPUs (AMD EPYC).", "r²SCAN relaxation of the glass in the DFT code, 6 runs (96 atoms): 263 to 1,312 s each on 16 vCPUs (Intel Xeon).", "levels of the glass in the DFT code, once with HSE06 and twice with dielectric-dependent PBE0, 6 runs (96 atoms): 370 to 572 s each on 16 vCPUs (Intel Xeon).", "melt and quench of the insulator on the channel with PET-MAD, 10 runs (276 atoms): 1,299 to 2,376 s each on 16 vCPUs (AMD EPYC).", "r²SCAN relaxation of the stack in the DFT code, 10 runs (372 atoms): 237 to 580 s each on 16 vCPUs (Intel Xeon)."]}